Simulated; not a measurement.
{"material": "amorphous SiO₂/largely crystalline HfO₂ with an oxide layer of 75% Po and 25% In", "family": "dipole layers between amorphous silica and largely crystalline hafnia", "design": {"dopant": "Po", "codopant": "In", "share": 25}, "added_cations_1e14_per_cm2": {"In": 1.81, "Po": 5.44}, "method": "Learned potentials made this structure. NEP89 quenched the two films, and PET-MAD relaxed them, and then, with every mass set to 25 u, melted the middle of the stack at 5000 K, held it at 3200 K for 4.5 ps, cooled it to 1400 K in 9 ps and then to 100 K, and relaxed it. r²SCAN at 500 eV (PAW, Γ point, dipole correction) then relaxed it for up to 12 steps, towards 0.12 eV/Å. Atoms tagged 0 stayed where the potentials put them, and those tagged 2 moved as one body. The undoped stacks' and crystalline oxides' values were calculated beforehand in the DFT code, with the same PAW files. A threshold shift is the vacuum step of a blank, which is the same stack with a layer of HfO₂, less this stack's.", "check_against_measurements": "This method missed its check: for six elements, differences between mean shifts were 0.32 V off, where 0.25 was allowed and predicting no change gives 0.44. That supports a large change's direction, and not its size. The other quantities are unchecked. No measured shift was compared for In. No measured shift was compared for Po.", "limits": "There is no silicon channel, gate metal or fixed charge, and the layer was put at the interface by hand. The potentials have no explicit long-range electrostatics. PET-MAD's energies favour large dipoles more than r²SCAN's do, so it probably exaggerates differences between layers. The slab's free faces can set its gap. The melt's height is fixed by an assumed volume for each oxide, which the added thickness mostly repeats.", "note": "This is one small glass. Its step scatters from glass to glass by 0.6 to 1.2 V, depending on the layer, so only the mean of many is a prediction. A state's shares are as the DFT code divides it among the atoms, and another division would give other shares.", "zero_of_the_shifts": "The blank only adds HfO₂ to HfO₂, which should shift nothing, yet its vacuum step lies 0.26 ± 0.05 V from that of the stack with no layer, for an unknown cause. So the zero of these shifts is unsure by about that much, and those from the blank were mostly more negative than the measured ones.", "threshold_shift_of_all_cells_V": {"mean": -0.716, "standard_error": 0.068, "cells": 125, "mean_from_the_stack_with_no_layer": -0.455}, "r2SCAN": {"vacuum_step_hafnia_less_silica_eV": -0.49, "slab_gap_eV": 3.227, "highest_filled_state_shares": {"O": 0.96, "Si": 0.0, "Hf": 0.04, "Po": 0.0, "In": 0.0}, "lowest_empty_state_shares": {"O": 0.46, "Si": 0.02, "Hf": 0.04, "Po": 0.48, "In": 0.01}, "threshold_shift_V": -1.371, "largest_force_left_eV_per_angstrom": 0.249, "dopants": {"In": {"effective_coordination_number": 5.56, "oxygen_bond_angstrom": 2.189, "share_of_its_oxygens_on_Si": 0.0, "share_of_its_oxygens_on_Hf": 0.75}, "Po": {"effective_coordination_number": 3.5, "oxygen_bond_angstrom": 2.079, "share_of_its_oxygens_on_Si": 0.24, "share_of_its_oxygens_on_Hf": 0.62}}, "Si_O_Si_bridges": 45, "oxygens_on_one_Si": 6, "O_O_bonds": 0}, "structure_from_the_learned_potentials": {"cell_angstrom": [10.5, 10.5, 29.0], "elements": "O O O O Si O Si O O O O O Si O O Si Si Si O Si Si O O O Si O Si O O Si O O O Si O O O O O Si Si O O Si O O O O O Si Si O O O O O O Si Si O Si O O O Si Si O O Si O O Si O Hf Hf O O O O O O O O O O O O Hf O O Hf Hf O O O Hf Hf O O Hf O Hf Hf O Hf Hf Hf Hf O O Hf O Hf O O O O O O O O O O Hf O O O O Hf Hf Hf Hf O O O O Hf O Hf O O Hf O O Po In Po O O O O O O O O In O O O O Po Po O O Po O Po", "tags": "01001111001000010100011011110001001000001110110010001011111100011010110121211222221112211222122211121112112111222212111121112122211212222221211111111111111111111111111", "positions_angstrom": [[7.958, 3.794, 7.379], [6.223, 8.752, 9.852], [5.118, 6.359, 5.079], [9.864, 5.05, 5.828], [3.077, 9.263, 9.347], [0.433, 3.065, 9.184], [0.238, 2.96, 10.763], [5.575, 9.882, 12.276], [9.252, 0.925, 7.531], [0.346, 1.408, 5.398], [1.104, 4.141, 11.462], [6.62, 9.999, 7.393], [1.799, 3.466, 8.342], [5.679, 4.941, 7.168], [5.818, 0.955, 5.22], [8.453, 6.691, 11.79], [1.825, 1.175, 6.075], [6.189, 8.621, 11.51], [1.164, 7.209, 6.286], [4.845, 2.131, 5.771], [5.746, 4.946, 5.535], [6.553, 3.909, 9.418], [3.677, 3.354, 12.013], [1.703, 10.051, 6.081], [0.924, 0.078, 10.922], [5.128, 7.413, 11.938], [6.674, 5.468, 9.857], [7.376, 5.548, 11.309], [5.318, 7.782, 7.409], [0.31, 5.913, 6.86], [3.46, 8.271, 5.734], [0.971, 1.628, 11.318], [8.858, 8.914, 8.56], [5.643, 9.071, 8.342], [3.478, 7.875, 10.017], [2.117, 8.838, 8.159], [7.311, 4.863, 5.071], [4.976, 3.59, 5.019], [1.847, 2.175, 7.363], [2.095, 8.552, 6.561], [8.9, 7.324, 8.984], [7.633, 8.093, 12.039], [8.222, 0.668, 9.916], [9.296, 1.217, 5.901], [9.192, 6.032, 13.068], [2.91, 3.8, 9.482], [4.357, 10.012, 8.66], [9.771, 6.56, 7.886], [7.482, 6.51, 8.902], [6.4, 3.652, 7.852], [5.002, 7.804, 5.809], [8.697, 2.614, 5.325], [9.43, 7.068, 10.514], [8.28, 0.032, 5.352], [0.165, 10.402, 9.522], [3.169, 3.974, 18.138], [9.158, 2.927, 11.116], [9.203, 10.473, 8.836], [8.131, 1.629, 11.223], [8.368, 2.068, 15.589], [6.719, 10.214, 5.756], [3.318, 1.574, 5.497], [5.481, 2.404, 7.281], [0.242, 9.813, 12.189], [9.88, 0.163, 13.343], [8.514, 4.124, 5.883], [2.446, 10.12, 10.567], [6.064, 8.851, 5.131], [2.705, 4.223, 11.101], [8.636, 0.839, 12.539], [1.253, 4.799, 7.593], [4.187, 6.712, 10.822], [6.283, 2.328, 22.157], [6.342, 9.234, 19.354], [7.748, 2.326, 23.55], [10.404, 4.806, 15.281], [2.511, 10.349, 17.039], [1.03, 5.828, 22.16], [1.03, 9.333, 22.157], [1.033, 2.331, 22.167], [9.006, 9.341, 21.96], [3.794, 7.582, 23.916], [5.568, 6.155, 17.722], [10.058, 4.114, 20.392], [3.109, 0.497, 13.456], [6.6, 4.074, 23.979], [3.757, 9.342, 21.961], [1.702, 4.364, 16.472], [3.938, 1.384, 15.785], [3.792, 4.08, 23.927], [5.17, 7.576, 22.451], [7.753, 5.825, 23.549], [1.38, 2.357, 16.67], [1.355, 7.581, 23.969], [9.008, 2.329, 21.968], [5.164, 0.578, 22.449], [4.666, 5.99, 19.418], [9.384, 1.788, 18.037], [7.345, 4.389, 15.267], [10.414, 0.581, 22.452], [5.672, 3.256, 17.171], [7.352, 6.966, 17.338], [3.212, 10.064, 20.016], [6.606, 7.576, 23.975], [5.106, 2.378, 18.965], [4.484, 10.073, 16.828], [7.753, 9.33, 23.546], [1.873, 0.794, 15.324], [7.8, 10.483, 19.73], [5.099, 0.505, 20.331], [2.502, 5.828, 23.546], [6.28, 9.328, 22.161], [2.501, 2.33, 23.554], [9.04, 4.08, 23.923], [2.662, 6.341, 19.365], [1.348, 0.578, 23.978], [0.046, 0.935, 20.204], [1.684, 9.218, 14.722], [10.477, 7.151, 20.125], [7.091, 2.783, 19.266], [9.04, 0.578, 23.924], [0.311, 1.258, 14.064], [4.962, 4.16, 20.206], [9.066, 5.873, 19.845], [6.597, 0.578, 23.975], [1.477, 6.553, 16.498], [3.79, 0.581, 23.923], [1.352, 4.082, 23.981], [10.418, 7.581, 22.447], [8.66, 1.681, 19.94], [4.837, 3.069, 15.382], [10.416, 4.078, 22.455], [7.704, 7.443, 19.319], [9.007, 5.831, 21.963], [9.044, 7.582, 23.916], [3.76, 5.826, 21.963], [2.501, 9.333, 23.544], [3.757, 2.333, 21.969], [5.165, 4.075, 22.454], [1.48, 9.478, 19.186], [6.281, 5.824, 22.164], [0.988, 0.869, 18.336], [3.262, 4.195, 15.264], [6.495, 8.836, 17.382], [10.256, 7.32, 15.367], [1.109, 7.589, 18.374], [3.34, 8.978, 13.573], [4.221, 9.11, 18.649], [8.259, 6.929, 15.554], [9.186, 9.715, 14.5], [4.591, 8.988, 15.131], [9.825, 7.997, 17.247], [6.642, 2.153, 11.34], [5.127, 5.886, 9.843], [3.032, 5.782, 11.407], [7.816, 3.394, 17.241], [0.187, 0.049, 16.588], [0.659, 4.822, 18.248], [5.291, 7.624, 20.368], [5.578, 2.234, 13.735], [8.912, 4.057, 14.077], [8.699, 0.217, 16.382], [5.682, 0.752, 17.876], [8.345, 5.228, 18.052], [4.789, 1.533, 12.059], [2.801, 1.394, 19.27], [1.899, 4.382, 19.729]]}, "structure_after_r2SCAN": {"cell_angstrom": [10.5, 10.5, 29.0], "elements": "O O O O Si O Si O O O O O Si O O Si Si Si O Si Si O O O Si O Si O O Si O O O Si O O O O O Si Si O O Si O O O O O Si Si O O O O O O Si Si O Si O O O Si Si O O Si O O Si O Hf Hf O O O O O O O O O O O O Hf O O Hf Hf O O O Hf Hf O O Hf O Hf Hf O Hf Hf Hf Hf O O Hf O Hf O O O O O O O O O O Hf O O O O Hf Hf Hf Hf O O O O Hf O Hf O O Hf O O Po In Po O O O O O O O O In O O O O Po Po O O Po O Po", "tags": "01001111001000010100011011110001001000001110110010001011111100011010110121211222221112211222122211121112112111222212111121112122211212222221211111111111111111111111111", "positions_angstrom": [[7.958, 3.794, 7.379], [6.235, 8.751, 9.84], [5.118, 6.359, 5.079], [9.864, 5.05, 5.828], [3.082, 9.266, 9.347], [0.438, 3.066, 9.175], [0.261, 2.993, 10.759], [5.558, 9.944, 12.223], [9.252, 0.925, 7.531], [0.346, 1.408, 5.398], [1.106, 4.196, 11.429], [6.62, 9.999, 7.393], [1.799, 3.466, 8.342], [5.679, 4.941, 7.168], [5.818, 0.955, 5.22], [8.46, 6.734, 11.785], [1.825, 1.175, 6.075], [6.19, 8.667, 11.503], [1.164, 7.209, 6.286], [4.845, 2.131, 5.771], [5.746, 4.946, 5.535], [6.55, 3.912, 9.418], [3.647, 3.393, 11.975], [1.703, 10.051, 6.081], [0.947, 0.105, 10.929], [5.131, 7.455, 11.938], [6.685, 5.471, 9.863], [7.381, 5.583, 11.314], [5.318, 7.782, 7.409], [0.31, 5.913, 6.86], [3.46, 8.271, 5.734], [1.012, 1.662, 11.294], [8.858, 8.914, 8.56], [5.643, 9.071, 8.342], [3.491, 7.882, 9.996], [2.117, 8.838, 8.159], [7.311, 4.863, 5.071], [4.976, 3.59, 5.019], [1.847, 2.175, 7.363], [2.095, 8.552, 6.561], [8.898, 7.327, 8.978], [7.631, 8.133, 12.032], [8.255, 0.689, 9.943], [9.296, 1.217, 5.901], [9.221, 6.1, 13.049], [2.912, 3.836, 9.464], [4.357, 10.012, 8.66], [9.771, 6.56, 7.886], [7.487, 6.504, 8.894], [6.4, 3.652, 7.852], [5.002, 7.804, 5.809], [8.697, 2.614, 5.325], [9.432, 7.098, 10.505], [8.28, 0.032, 5.352], [0.172, 10.399, 9.539], [2.884, 4.387, 18.068], [9.197, 2.965, 11.125], [9.21, 10.477, 8.848], [8.189, 1.666, 11.249], [8.351, 2.276, 15.644], [6.719, 10.214, 5.756], [3.318, 1.574, 5.497], [5.481, 2.404, 7.281], [0.304, 9.872, 12.231], [9.967, 0.255, 13.386], [8.514, 4.124, 5.883], [2.459, 10.122, 10.569], [6.064, 8.851, 5.131], [2.698, 4.281, 11.073], [8.705, 0.889, 12.572], [1.253, 4.799, 7.593], [4.205, 6.736, 10.826], [6.478, 2.431, 22.106], [6.638, 9.326, 19.282], [7.943, 2.428, 23.499], [10.264, 4.654, 15.366], [2.737, 10.525, 16.961], [1.225, 5.931, 22.109], [1.225, 9.435, 22.106], [1.228, 2.434, 22.116], [9.201, 9.444, 21.908], [3.989, 7.685, 23.865], [5.703, 6.4, 17.654], [10.25, 4.196, 20.312], [3.238, 0.658, 13.447], [6.795, 4.176, 23.928], [3.952, 9.445, 21.91], [1.621, 4.585, 16.425], [4.088, 1.64, 15.724], [3.987, 4.183, 23.876], [5.365, 7.679, 22.4], [7.948, 5.928, 23.498], [1.508, 2.524, 16.679], [1.55, 7.684, 23.918], [9.203, 2.432, 21.917], [5.359, 0.681, 22.398], [4.801, 6.173, 19.335], [9.544, 1.992, 17.987], [7.048, 4.527, 15.409], [10.609, 0.684, 22.401], [5.511, 3.466, 17.366], [7.524, 7.099, 17.25], [3.483, 10.048, 19.923], [6.8, 7.679, 23.924], [5.252, 2.396, 19.131], [4.715, 10.344, 16.748], [7.948, 9.432, 23.495], [2.008, 0.999, 15.318], [8.067, 10.63, 19.598], [5.352, 0.538, 20.286], [2.697, 5.931, 23.495], [6.475, 9.43, 22.11], [2.696, 2.432, 23.503], [9.235, 4.183, 23.872], [2.85, 6.776, 19.312], [1.544, 0.681, 23.927], [0.28, 1.084, 20.13], [1.819, 9.392, 14.715], [10.634, 7.38, 20.18], [7.256, 2.904, 19.333], [9.234, 0.68, 23.873], [0.399, 1.366, 14.077], [5.031, 4.306, 20.097], [9.288, 6.022, 19.763], [6.792, 0.681, 23.924], [1.422, 6.742, 16.266], [3.986, 0.684, 23.872], [1.547, 4.185, 23.93], [10.612, 7.684, 22.396], [8.891, 1.841, 19.902], [4.888, 3.415, 15.466], [10.611, 4.18, 22.404], [7.918, 7.592, 19.248], [9.202, 5.934, 21.912], [9.24, 7.685, 23.865], [3.955, 5.929, 21.912], [2.696, 9.436, 23.493], [3.952, 2.436, 21.918], [5.36, 4.177, 22.403], [1.713, 9.628, 19.094], [6.476, 5.927, 22.113], [1.273, 1.056, 18.325], [3.196, 4.394, 15.271], [6.851, 9.035, 17.296], [10.289, 7.662, 15.236], [1.133, 7.806, 18.265], [3.469, 9.145, 13.592], [4.533, 9.26, 18.5], [8.422, 6.868, 15.461], [9.312, 9.827, 14.579], [4.782, 9.201, 15.069], [9.839, 8.248, 17.131], [6.721, 2.216, 11.389], [5.136, 5.889, 9.863], [3.037, 5.827, 11.418], [7.686, 3.546, 17.321], [0.363, 0.213, 16.632], [0.547, 5.573, 18.374], [5.477, 7.761, 20.304], [5.64, 2.642, 13.757], [8.692, 4.236, 14.226], [8.877, 0.48, 16.527], [5.941, 0.984, 17.797], [8.376, 5.35, 18.05], [4.876, 1.711, 12.188], [3.153, 1.444, 19.204], [1.91, 4.916, 19.736]]}, "run_times": ["melt and quench of 2 cells with the learned potential PET-MAD, 64 runs (167 atoms): 2,156 to 4,934 s each on 4 vCPUs (AMD EPYC, Intel Xeon).", "r²SCAN relaxation, 125 runs (167 atoms): 555 to 2,486 s each on 16 vCPUs (AMD EPYC, Intel Xeon).", "HSE06 single point, 4 runs (167 atoms): 668 to 1,699 s each on 16 vCPUs (AMD EPYC, Intel Xeon)."]}